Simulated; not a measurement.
{"formula": "RbCa2Nb3O10", "space_group": "P4/mmm", "property": "spin–orbit splittings at the band edges", "method": {"name": "r²SCAN with spin–orbit coupling", "program": "dft", "known_error": "In our tests on 11 semiconductors with no atom heavier than tellurium, r²SCAN's split-off energies were typically 5% under the measured ones (in Carrier and Wei, arXiv:cond-mat/0403409), while its gaps are usually too narrow, and its spin splittings have had only one test against measurement (Sakano et al., arXiv:1205.3005)."}, "notes": ["The bands, and so the gap, were made self-consistent with spin–orbit coupling, with no atom moved.", "The crystal has an inversion, which with time reversal keeps every level twofold, so no band's spins are split.", "The remaining notes are on the crystal's structure and ground state.", "A real form can lie above another if it is made at high pressure or temperature. DFT can also misrank two forms, as r²SCAN puts rutile above anatase, and hcp Co above bcc.", "The gap in r²SCAN is typically 20 to 30% too narrow, by our tests."], "caution": "The crystal's structure or ground state is in some doubt; see the notes after the results.", "structure": {"cell": {"a": 3.907, "c": 15.058}, "sites": [["Rb", "1a", 0, 0, 0], ["Ca", "2g", 0, 0, 0.3506], ["Nb", "1d", 0.5, 0.5, 0.5], ["Nb", "2h", 0.5, 0.5, 0.2179], ["O", "2e", 0, 0.5, 0.5], ["O", "2h", 0.5, 0.5, 0.1005], ["O", "2h", 0.5, 0.5, 0.3708], ["O", "4i", 0, 0.5, 0.2464]], "relaxed_in": "r²SCAN", "starting_structure": "a calculated one from the Materials Project"}, "values": {"r²SCAN_gap_without_the_coupling_eV": 2.09, "r²SCAN_gap_with_the_coupling_eV": 2.08, "valence_top_at": "A", "conduction_bottom_at": "Γ", "valence_spin_splitting_meV": 0, "valence_spin_splitting_coefficient_α_eV_Å": 0, "conduction_spin_splitting_meV": 0, "conduction_spin_splitting_coefficient_α_eV_Å": 0}, "ground_state": {"method": "r²SCAN", "program": "dft", "energy_above_hull_meV_per_atom": 46, "magnetic_order": "none"}, "notes_on_the_results": {"notes": ["Without the coupling, the conduction edge at Γ has three levels within 138 meV. With it, the second pair of levels there lies 115 meV higher than the first, and the third 139 meV higher. The closest fit to one threefold level has a split-off energy of 5.4 meV. That doesn't count as a value, since unrelated levels can fit so small an energy by chance.", "Without the coupling, the valence edge isn't a threefold level that lies clear of the other bands, so it gets no split-off energy.", "The remaining notes are on the crystal's structure and ground state.", "The crystal lies 46 meV per atom above another structure of this formula, one from OQMD in space group Pc."]}, "run_times": {"this_property": ["r²SCAN+SOC single point with band energies (16 atoms, 36 k-points, with a search for the band edges over many further k-points): 19 s on 16 vCPUs (AMD EPYC)."]}}